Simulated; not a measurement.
{"formula": "MgZn3S4", "space_group": "P-43m", "property": "Seebeck coefficient against doping and temperature", "of": {"carriers": "electrons"}, "method": {"name": "Boltzmann equation at a constant relaxation time, on r²SCAN's bands with spin–orbit coupling", "program": "The DFT code and BoltzTraP2 26.3.1"}, "notes": ["BoltzTraP2 interpolated the bands from 105 k-points that symmetry leaves distinct, and misses further points near the edges by about 1 meV.", "Each mass is that of one parabolic band with as many electrons and the same conductivity or Seebeck coefficient.", "While one sign of carrier conducts, the coefficient depends on how the relaxation time changes with energy, and not on its length. The second set of values has scattering in proportion to the density of states, which in doped crystals missed measurements by more, nearly always falling short, and sometimes had the wrong sign.", "The highest power factor is sought among the dopings of 10¹⁷ to 10²¹ per cm³ that give the coefficient the carriers' own sign, and leave the Fermi level within 0.5 eV of the gap.", "Doping only moves the Fermi level in the static crystal's bands, which is crude at 10²¹ per cm³. Phonon drag and polarons are left out, and whether the crystal can be so doped or so heated isn't calculated.", "The remaining notes are on the crystal's structure and ground state.", "The gap in r²SCAN is typically 20 to 30% too narrow, by our tests."], "caution": "Some of these results are doubtful; see the notes after them.", "values": {"net_doping_per_cm3": [1e+18, 1e+19, 1e+20, 1e+21], "seebeck_coefficient_microvolt_per_K": {"300 K": [-298, -124, -33, null], "600 K": [-389, -200, -65, null], "900 K": [-444, -251, -95, null]}, "seebeck_coefficient_with_scattering_by_density_of_states_microvolt_per_K": {"300 K": [-249, -87, -14, null], "600 K": [-336, -152, -31, null], "900 K": [-388, -197, -49, null]}, "conductivity_over_relaxation_time_1e18_per_ohm_m_s": {"300 K": [0.13, 1.2, 10, null], "600 K": [0.12, 1.2, 9.9, null], "900 K": [0.11, 1.1, 9.6, null]}, "fermi_level_above_the_conduction_band_bottom_eV": {"300 K": [-0.02, 0.07, 0.32, null], "600 K": [-0.1, 0.04, 0.31, null], "900 K": [-0.21, -0.01, 0.29, null]}, "conductivity_mass_in_electron_masses": {"300 K": [0.23, 0.23, 0.28, null], "600 K": [0.24, 0.24, 0.29, null], "900 K": [0.25, 0.26, 0.29, null]}, "seebeck_mass_in_electron_masses": {"300 K": [0.22, 0.22, 0.24, null], "600 K": [0.22, 0.22, 0.24, null], "900 K": [0.23, 0.23, 0.24, null]}, "highest_power_factor_over_relaxation_time_1e10_W_per_m_K2_s": {"300 K": 1.9, "600 K": 5.2, "900 K": 9.2}, "doping_at_that_power_factor_per_cm3": {"300 K": 8e+18, "600 K": 3e+19, "900 K": 5e+19}, "seebeck_coefficient_at_that_power_factor_microvolt_per_K": {"300 K": -137, "600 K": -135, "900 K": -138}, "gap_of_these_bands_eV": 2.92}, "structure": {"cell": {"a": 5.458}, "sites": [["Mg", "1a", 0, 0, 0], ["Zn", "3c", 0, 0.5, 0.5], ["S", "4e", 0.2562, 0.2562, 0.2562]], "relaxed_in": "r²SCAN", "starting_structure": "a calculated one from the Materials Project"}, "ground_state": {"method": "r²SCAN", "program": "dft", "energy_above_hull_meV_per_atom": 19, "magnetic_order": "none"}, "notes_on_the_results": {"notes": ["The bands have a gap of 2.92 eV, against a gap of 2.94 eV without spin–orbit coupling.", "Within 0.3 eV of their bottom, the conduction bands have minima at Γ (one valley).", "A null Seebeck coefficient at one doping is where the Fermi level would lie over 0.5 eV beyond the gap, which wasn't calculated."], "on_the_method": {"known_error": "In our only tests with gaps over 1 eV in r²SCAN, on three oxides and TiCoSb, whose gaps reach 2.2 eV, it fell short of all 14 measured coefficients, typically by a third."}}, "run_times": {"this_property": ["r²SCAN+SOC single point with band energies (8 atoms, 54 k-points, bands at 19 k-points): 18 s on 4 vCPUs (AMD EPYC).", "r²SCAN+SOC single point with band energies, 2 runs (8 atoms, 54 k-points): 13 s (bands at 53 k-points) and 15 s (bands at 57 k-points) on 16 vCPUs (AMD EPYC).", "BoltzTraP2, band interpolation and Boltzmann transport (8 atoms, 24 bands, 105 irreducible k-points): 5 s on 4 vCPUs (AMD EPYC).", "BoltzTraP2, band interpolation and search for valleys (8 atoms, 24 bands, 105 irreducible k-points): 2 s on 4 vCPUs (AMD EPYC).", "Together these used 9.1 vCPU-minutes."]}}